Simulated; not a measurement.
{"formula": "Zr5TaGe4", "space_group": "P4/m", "property": "plasma frequency and Fermi velocity", "method": {"name": "r²SCAN", "program": "The DFT code and BoltzTraP2 26.3.1", "known_error": "In our tests on 28 metals, its plasma frequencies missed the measured ones by 13% in the median and were mostly too high, most of all in the magnets Fe and FeSn, at 1.7 and 2.6 times the measured."}, "notes": ["BoltzTraP2 interpolated the bands from 156 irreducible k-points. The sums over the Fermi surface are at 300 K, without spin–orbit coupling. The plasma frequency is Drude's, unscreened. All electrons are taken to have one mean free path λ, which isn't calculated. Correlations that make electrons heavier are left out."], "structure": {"cell": {"a": 7.087, "c": 3.769}, "sites": [["Zr", "1a", 0, 0, 0], ["Zr", "4k", 0.1779, 0.3326, 0.5], ["Ta", "1c", 0.5, 0.5, 0], ["Ge", "4j", 0.1303, 0.6281, 0]], "relaxed_in": "r²SCAN", "starting_structure": "a calculated one, made by putting other elements into a structure from the Materials Project or the Crystallography Open Database and relaxing it with the learned potential PET-OMat"}, "values": {"plasma_frequency_eV": 3.44, "rms_fermi_velocity_1e5_m_per_s": 3.78, "resistivity_times_mean_free_path_1e-16_ohm_m2": 16.3, "lowest_plasma_frequency_eV": 3.42, "highest_plasma_frequency_eV": 3.46, "resistivity_times_mean_free_path_along_best_axis_1e-16_ohm_m2": 16.2, "resistivity_times_mean_free_path_along_worst_axis_1e-16_ohm_m2": 16.6}, "ground_state": {"method": "r²SCAN", "program": "dft", "energy_above_hull_meV_per_atom": 19, "magnetic_order": "none"}, "notes_on_the_results": {"notes": ["The plasma frequency is 3.46 eV in the ab plane and 3.42 along c, with a root mean square of 3.44. On their own k-mesh, these sums have 0.60 states per eV and atom at the Fermi level.", "The resistivity times λ is 16.2 × 10⁻¹⁶ Ω m² in the ab plane and 16.6 along c, with a harmonic mean of 16.3."]}, "run_times": {"this_property": ["r²SCAN single point with band energies (10 atoms, 224 k-points, bands at 63 k-points): 19 s on 4 vCPUs (AMD EPYC).", "r²SCAN single point with band energies, 2 runs (10 atoms, 224 k-points): 7 s (bands at 156 k-points) and 15 s (bands at 320 k-points) on 16 vCPUs (AMD EPYC).", "BoltzTraP2, band interpolation and Boltzmann transport, 2 runs (10 atoms): 3 s (5 bands, 63 irreducible k-points) and 3 s (6 bands, 156 irreducible k-points) on 4 vCPUs (Intel Xeon).", "Together these used 7.5 vCPU-minutes."]}}